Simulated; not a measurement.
{"formula": "Cu6TaVS8", "space_group": "P-4m2", "property": "relaxed structure and formation energy", "method": {"name": "r²SCAN", "program": "dft", "known_error": "On compounds other than oxides and halides in our tests, it missed measured formation enthalpies by 0.06 eV per atom and volumes by 1.6% on average. Its competing phases and elements may have used any of our builds. Put on one zero, their energies agreed within 0.13 meV per atom in nine of ten, but about one magnetic run in fifty ended in another state."}, "notes": ["A learned potential took the relaxation's first steps, and DFT finished it. No distortion of lower symmetry was looked for, except any that an order of spins or orbitals brings, so the crystal may be unstable against one.", "The values with spin–orbit coupling rest on a further run, with no atom moved. All the others leave it out.", "The hull is built from a list of measured and predicted phases of these elements, in the same method. Most of those were relaxed by a learned potential and then loosely by DFT, which in a few left the potential's cell as it was.", "In our tests the cohesive energies of 22 transition metals missed by 0.4 eV per atom on average, and a compound carries its elements' errors in proportion.", "A label such as Cu1 counts that element's sites, in the structure's order.", "The formation energy is relative to fcc Cu, bcc Ta, bcc V and orthorhombic S₈.", "Our list of phases has no other structure of this formula, so none was compared.", "The relaxed crystal is itself among the listed phases, one from the Materials Project.", "r²SCAN puts Cu's and Ag's filled d levels too high, so such a compound's gap is typically 0.6 to 1.1 eV too narrow, and can close."], "caution": "Some of these results are doubtful; see the notes after them.", "values": {"formation_energy_eV_per_atom": -0.72, "energy_above_hull_meV_per_atom": 0, "cohesive_energy_eV_per_atom": 4.45, "band_gap_eV": 1.3, "density_g_per_cm3": 4.5, "volume_Å3_per_atom": 20.08, "magnetic_order": "none", "formation_energy_with_spin_orbit_eV_per_atom": -0.719, "band_gap_with_spin_orbit_eV": 1.27, "dimensions_of_bonding": 3, "is_polar": false, "nearest_neighbours_Å": {"V–S": 2.2, "Cu–S": 2.29, "Ta–S": 2.31}, "neighbours": {"Cu1": "4 S at 2.30 Å and 2 V at 2.72 Å [CuS₄ tetrahedron, angles 103 to 113°]", "Cu2": "4 S at 2.35 Å and 2 Ta at 2.72 Å [CuS₄ tetrahedron]", "Cu3": "4 S (2 at 2.29 and 2 at 2.36 Å), 1 V at 2.67 Å and 1 Ta at 2.76 Å [CuS₄ tetrahedron, angles 104 to 112°]", "Ta": "4 S at 2.31 Å and 6 Cu (2 at 2.72 and 4 at 2.76 Å) [TaS₄ tetrahedron]", "V": "4 S at 2.20 Å and 6 Cu (4 at 2.67 and 2 at 2.72 Å) [VS₄ tetrahedron]", "S1": "1 V at 2.20 Å and 3 Cu (2 at 2.29 and 1 at 2.30 Å)", "S2": "1 Ta at 2.31 Å and 3 Cu (1 at 2.35 and 2 at 2.36 Å)"}, "shortest_distances_of_other_pairs_Å": {"Cu–Cu": 3.78}, "lowest_mixture_of_other_formulas": [{"formula": "Cu3TaS4", "space_group": "P-43m", "share_of_atoms": 0.5, "formation_energy_eV_per_atom": -0.722, "structure_is_from": "the Materials Project"}, {"formula": "Cu3VS4", "space_group": "P-43m", "share_of_atoms": 0.5, "formation_energy_eV_per_atom": -0.718, "structure_is_from": "the Materials Project"}], "energy_above_that_mixture_meV_per_atom": 0}, "structure": {"cell": {"a": 7.685, "c": 5.438}, "sites": [["Cu", "1a", 0, 0, 0], ["Cu", "1b", 0.5, 0.5, 0], ["Cu", "4i", 0.2461, 0.2461, 0.5], ["Ta", "1c", 0.5, 0.5, 0.5], ["V", "1d", 0, 0, 0.5], ["S", "4j", 0.2336, 0, 0.2647], ["S", "4k", 0.2546, 0.5, 0.2562]], "relaxed_in": "r²SCAN", "before_relaxation": {"source": "a calculated one from the Materials Project", "space_group": "P-4m2", "cell": {"a": 7.764, "c": 5.5}, "sites": [["Cu", "1a", 0, 0, 0], ["Cu", "1b", 0.5, 0.5, 0], ["Cu", "4i", 0.2462, 0.2462, 0.5], ["Ta", "1c", 0.5, 0.5, 0.5], ["V", "1d", 0, 0, 0.5], ["S", "4j", 0.2328, 0, 0.2659], ["S", "4k", 0.2557, 0.5, 0.2567]]}}, "notes_on_the_results": {"notes": ["Through its 4 S, Cu1 shares edges with 2 V, and corners with 8 Cu (Cu–S–Cu 113°). Through its 4 S, Cu2 shares edges with 2 Ta, and corners with 8 Cu (Cu–S–Cu 111°). Through its 4 S, Cu3 shares edges with 1 Ta and 1 V, and corners with 8 Cu (Cu–S–Cu 111 to 113°). Through its 4 S, Ta shares edges with 6 Cu. Through its 4 S, V shares edges with 6 Cu.", "No moments survive from a start with parallel spins.", "Whether the band gap is direct is left open, since the calculated cell is nearly 8 copies of a smaller one, whose bands it folds together."]}, "run_times": {"relaxation_and_ground_state": ["r²SCAN single point, 3 runs (16 atoms): from 15 s (24 k-points) to 59 s (175 k-points) on 4 vCPUs, summing to 98 s.", "r²SCAN relaxation (16 atoms, 45 k-points, 5 steps): 47 s on 4 vCPUs (Intel Xeon).", "r²SCAN single point with band energies (16 atoms, 45 k-points, bands at 40 k-points): 14 s on 16 vCPUs (AMD EPYC).", "r²SCAN single point with band energies (16 atoms, 45 k-points, bands at 18 k-points): 26 s on 4 vCPUs (AMD EPYC).", "r²SCAN+SOC single point with band energies (16 atoms, 24 k-points, bands at 11 k-points): 21 s on 16 vCPUs (AMD EPYC).", "Together these used 21 vCPU-minutes."]}}